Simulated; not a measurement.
{"formula": "SrNiGe", "space_group": "P2_13", "property": "orbital make-up of the electronic states", "method": {"name": "r²SCAN, with Löwdin's projections of the states", "program": "our DFT code", "known_error": "In our tests on 61 crystals, our DFT code and VASP agreed within 0.05 eV on a centre and 1 point on a share nine times in ten, but another choice of orbitals often changes a share by 10 to 60% of itself, and typically moves a centre by 0.1 eV, or by 0.3 for an early metal's d and 0.7 for a metal's p."}, "notes": ["Our DFT code projects the states on free atoms' orbitals, made orthogonal by Löwdin's method, and our own script averages over energy, so counts and shares are approximate.", "A shell's centre is the mean energy of the middle 80% of its filled states, over all its element's atoms, and its marks are the means around their 10% and 90% points. Its count includes its share of the bonds, so a formally empty shell has one too.", "Energies are from the Fermi level, and states are counted down to −12 eV, or −17 for Ge 4s and Ge 4p. A shell may have gaps between its marks, so its centre is a mean and needn't be a level. Weight in a distant band can pull a mark far out, and the centre too.", "Densities of states are of both spins, and are converged to about 5%, except beside narrow peaks and in dips. Those at the Fermi level are averaged over about 0.1 eV, so beside a steep edge they take in its tail.", "The rest of the states lies in shells that aren't named, such as most elements' outer s, or in no orbital, as between the atoms. Most metals' empty p shells aren't projected on, so their neighbours' counts and shares take in part of that weight.", "The empty d shell of Sr is projected on for the shares, and not for the counts.", "The d shell of Sr is wide enough to take in part of the neighbours' states, so its weight at the Fermi level can be too high."], "structure": {"cell": {"a": 6.389}, "sites": [["Sr", "4a", 0.1106, 0.1106, 0.1106], ["Ni", "4a", 0.8403, 0.8403, 0.8403], ["Ge", "4a", 0.4072, 0.4072, 0.4072]], "relaxed_in": "r²SCAN", "starting_structure": "a calculated one from the Alexandria database"}, "values": {"filled_shells": {"Ni 3d": {"electrons_per_atom": 9.0, "centre_eV": -1.84, "lower_mark_eV": -3.0, "upper_mark_eV": -1.0}, "Ge 4s": {"electrons_per_atom": 1.6, "centre_eV": -8.69, "lower_mark_eV": -9.4, "upper_mark_eV": -5.4}, "Ge 4p": {"electrons_per_atom": 3.6, "centre_eV": -2.58, "lower_mark_eV": -4.2, "upper_mark_eV": -0.6}}, "states_at_the_fermi_level_per_eV_per_atom": 0.22, "mean_states_per_eV_per_atom_in_ranges_from_the_fermi_level": {"−1.5 to 0 eV": 0.87, "−0.3 to 0 eV": 0.28, "0 to 0.3 eV": 0.2, "0 to 1.5 eV": 0.45}, "shares_at_the_fermi_level_percent": {"Ge 4p": 34, "Ni 3d": 30, "Sr 4d": 26, "Ge 4s": 2, "the rest": 8}, "states_at_the_fermi_level_per_eV_per_atom_of_its_element": {"Sr 4d": 0.17, "Ni 3d": 0.2, "Ge 4s": 0.011, "Ge 4p": 0.22}}, "ground_state": {"method": "r²SCAN", "program": "our DFT code", "energy_above_hull_meV_per_atom": 0, "magnetic_order": "none"}, "notes_on_the_results": {"notes": ["Within 1.5 eV of the Fermi level the density of states, per eV and atom and averaged over about 0.1 eV, is highest (2.73) at the lower end of that range. Within 1.5 eV of the Fermi level it is lowest (0.20) at +0.10 eV."]}, "run_times": {"this_property": ["Our DFT code, r²SCAN single point with density of states, 2 runs (12 atoms, 6×6×6 k-mesh, 11×11×11 k-mesh for the density of states): 23 to 30 s each on 16 vCPUs.", "Of these, the runs added for the analysis of the shells (methods run: r²SCAN) used 8.0 vCPU-minutes.", "Of these, the runs added for the analysis of the Fermi level (methods run: r²SCAN) used 6.1 vCPU-minutes.", "A calculation may also rest on runs that weren't added for it."]}}